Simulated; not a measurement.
{"formula": "VCo9Al2", "space_group": "P4/mmm", "property": "orbital make-up of the electronic states", "method": {"name": "r²SCAN, with Löwdin's projections of the states", "program": "our DFT code", "known_error": "In our tests on 61 crystals, our DFT code and VASP agreed within 0.05 eV on a centre and 1 point on a share nine times in ten, but another choice of orbitals often changes a share by 10 to 60% of itself, and typically moves a centre by 0.1 eV, or by 0.3 for an early metal's d and 0.7 for a metal's p."}, "notes": ["Our DFT code projects the states on free atoms' orbitals, made orthogonal by Löwdin's method, and our own script averages over energy, so counts and shares are approximate.", "A shell's centre is the mean energy of the middle 80% of its filled states, over all its element's atoms, and its marks are the means around their 10% and 90% points. Its count includes its share of the bonds, so a formally empty shell has one too.", "Energies are from the Fermi level, and states are counted down to −12 eV, or −17 for V 3d and Al 3p. A shell may have gaps between its marks, so its centre is a mean and needn't be a level. Weight in a distant band can pull a mark far out, and the centre too.", "Densities of states are of both spins, and are converged to about 5%, except beside narrow peaks and in dips. Those at the Fermi level are averaged over about 0.1 eV, so beside a steep edge they take in its tail.", "The rest of the states lies in shells that aren't named, such as most elements' outer s, or in no orbital, as between the atoms. Most metals' empty p shells aren't projected on, so their neighbours' counts and shares take in part of that weight.", "The remaining notes are on the crystal's structure and ground state.", "r²SCAN puts the magnetic metals Cr, Fe and Co too low in energy beside many of their compounds, so one that has been made can seem unstable, most of all where that element is among its competing phases.", "r²SCAN can give a metal moments that are too large, or that the real one lacks, and can choose the wrong order."], "structure": {"cell": {"a": 3.567, "c": 10.697}, "sites": [["V", "1a", 0, 0, 0], ["Co", "1c", 0.5, 0.5, 0], ["Co", "2e", 0, 0.5, 0.5], ["Co", "2h", 0.5, 0.5, 0.3307], ["Co", "4i", 0, 0.5, 0.1631], ["Al", "2g", 0, 0, 0.332]], "relaxed_in": "r²SCAN", "starting_structure": "a guess, made by putting other elements into another crystal's structure, and relaxing or resizing it with learned potentials"}, "values": {"filled_shells": {"V 3d": {"electrons_per_atom": 3.9, "centre_eV": -2.87, "lower_mark_eV": -4.9, "upper_mark_eV": -0.9}, "Co 3d": {"electrons_per_atom": 7.8, "centre_eV": -2.77, "lower_mark_eV": -4.7, "upper_mark_eV": -1.0}, "Al 3p": {"electrons_per_atom": 2.6, "centre_eV": -4.45, "lower_mark_eV": -7.5, "upper_mark_eV": -1.6}}, "states_at_the_fermi_level_per_eV_per_atom": 0.71, "mean_states_per_eV_per_atom_in_ranges_from_the_fermi_level": {"−1.5 to 0 eV": 0.9, "−0.3 to 0 eV": 0.52, "0 to 0.3 eV": 0.96, "0 to 1.5 eV": 1.09}, "shares_at_the_fermi_level_percent": {"Co 3d": 76, "Al 3p": 8, "V 3d": 8, "the rest": 8}, "states_at_the_fermi_level_per_eV_per_atom_of_its_element": {"V 3d": 0.66, "Co 3d": 0.72, "Al 3p": 0.35}}, "ground_state": {"method": "r²SCAN", "program": "our DFT code", "energy_above_hull_meV_per_atom": 120, "magnetic_order": "ferrimagnetic"}, "notes_on_the_results": {"notes": ["Within 1.5 eV of the Fermi level the density of states, per eV and atom and averaged over about 0.1 eV, is highest (1.49) at the lower end of that range. Within 1.5 eV of the Fermi level it is lowest (0.41) at −0.35 eV."]}, "run_times": {"this_property": ["Our DFT code, r²SCAN single point with density of states (12 atoms, 400 k-points, 1,944-point k-mesh for the density of states, spin-polarised): 55 s on 16 vCPUs (AMD EPYC)."]}}